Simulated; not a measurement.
{"guest": "B", "face": "RuAl(110)", "about": "B in place of Al, from the face inwards. That bears on whether it gathers at the face of a growing film of RuAl, or is buried in it. The face was cut from the crystal with a = 2.99 Å, with Al and Ru outermost. In r²SCAN+rVV10 a thinner clean slab has a lower magnetic state, which isn't used.", "method": "Plane-wave PAW DFT in VASP 6.6.1, with its usual datasets at 450 eV. rev-vdW-DF2 made the structures, from the proposals of the learned potential PET-MAD. RPBE, BEEF-vdW and r²SCAN+rVV10 are single points on those, with all lengths scaled to each one's own lattice. The face is an ideal one, in a small cell with no other defect, and energies are electronic unless they say otherwise. The slab is Al36Ru36, 10.6 Å thick with its lowest 24 atoms held, in a cell of 0.76 nm² by 24.1 Å. Its k-mesh is 3×3 for structures and 4×4 shifted for energies, which are extrapolated from a Gaussian smearing of 0.2 eV, and have a dipole correction. The slab's runs have no spin, and each state was tested for a magnet from one start in rev-vdW-DF2. Against rev-vdW-DF2's, lengths are +1.0% in RPBE, +0.6% in BEEF-vdW, -0.4% in r²SCAN+rVV10. The guest is counted from BH3 less 3/2 H2, in the gas, and the atom that it replaces from solid Al, which needn't be in equilibrium with this compound.", "search": "One Al atom was replaced in each of 3 of its planes. At each site, PET-MAD relaxed 32 starts up to 1.5 Å off the site, and DFT the lowest one or two that stayed within 2.4 Å of it and left the other atoms on theirs. Any structure in which whole planes of the film had slid was set aside, even if lower, since these values are for the unfaulted film. The guest may be lower between the atoms, on top of the face, or where a neighbour has filled the site, none of which is sought here, and nor is any barrier.", "known_errors": ["Our check against measurements, mostly quoted ones, had only lone atoms in pure metals, with no halogen and only two on a lattice site. It added the interstitials' zero-point energies. For the deepest H's energy against the enthalpy of solution in the bulk, in 14 cases (H), rev-vdW-DF2 was off by a mean 0.11 eV (24% of their mean size), and by 21% in the changes between them, which met our mark. The first figure is 42% in RPBE, 52% in BEEF-vdW and 23% in r²SCAN+rVV10. For the face's state against the deepest, beside the enthalpy of segregation, in 15 cases (C, S, Si and H), rev-vdW-DF2 was off by a mean 0.29 eV (23% of their mean size), and by 56% in the changes between them, which missed our mark. The first figure is 25% in RPBE, 25% in BEEF-vdW and 30% in r²SCAN+rVV10. Those on a lattice site were off by 0.70 eV (50%) and 0.75 eV (79%), against measurements that we had marked beforehand as weak.", "In random samples, the differences between a case's states and tops moved by a mean 0.01 eV (1% of their mean size) and at most 0.10 eV, in 174 cases, with two more k-points each way in rev-vdW-DF2. Lone atoms' formation energies then moved by a mean 0.01 eV (1% of their mean size) and at most 0.14 eV, in 171 cases. The Bader charges' grid wasn't tested.", "Our DFT code, a second code with its own datasets, differed on the energies between states and tops by a mean 0.02 eV (1% of their mean size) and at most 0.14 eV, in 122 cases, and in r²SCAN+rVV10 by a mean 0.02 eV (1% of their mean size) and at most 0.15 eV, in 122 cases. It didn't repeat the formation energies.", "On lattice sites, a larger slab moved those differences in rev-vdW-DF2 by a mean 0.11 eV (13% of their mean size) and at most 0.53 eV, in 18 cases, and the formation energies by a mean 0.09 eV (5% of their mean size) and at most 0.59 eV, in 20 cases.", "Between the atoms, a larger slab moved those differences in rev-vdW-DF2 by a mean 0.08 eV (4% of their mean size) and at most 0.37 eV, in 9 cases, and the formation energies by a mean 0.05 eV (4% of their mean size) and at most 0.20 eV, in 9 cases.", "With three times the starts, on the same potential, 1 of 119 states and 1 of 15 tops were new or over 0.05 eV lower."], "sites": [{"site_under_the_outermost_atoms_Å": 0.0, "the_guest_lies": "in the site", "formation_energy_eV": {"rev-vdW-DF2": 0.41, "RPBE": 0.6, "BEEF-vdW": 0.6, "r²SCAN+rVV10": 0.51, "range": "0.19 eV, 36% of their mean size", "signs": "agree"}, "energy_over_that_at_4.2_Å_eV": {"rev-vdW-DF2": -0.5, "RPBE": -0.6, "BEEF-vdW": -0.61, "r²SCAN+rVV10": -0.65, "range": "0.15 eV, 25% of their mean size", "signs": "agree"}, "in_rev-vdW-DF2": {"move_off_the_site_Å": 0.73, "height_over_the_clean_face's_outermost_atoms_Å": -0.56, "nearest_neighbours_Å": {"Ru": [2.14, 2.16, 2.16, 2.17], "Al": [2.36]}, "bader_charge_e": -0.17, "largest_move_of_a_film_atom_Å": 0.22, "it_and_its_neighbours_Å": "B 0.00 0.00 -0.56; Ru 0.94 -1.19 -2.07; Ru -1.03 -1.83 -0.06; Ru -1.93 0.84 -0.04; Ru -0.03 1.56 -2.06; Al -1.60 -0.54 -2.20"}}, {"site_under_the_outermost_atoms_Å": 2.1, "the_guest_lies": "in the site", "formation_energy_eV": {"rev-vdW-DF2": 0.69, "RPBE": 1.03, "BEEF-vdW": 1.07, "r²SCAN+rVV10": 1.01, "range": "0.38 eV, 40% of their mean size", "signs": "agree"}, "energy_over_that_at_4.2_Å_eV": {"rev-vdW-DF2": -0.23, "RPBE": -0.17, "BEEF-vdW": -0.14, "r²SCAN+rVV10": -0.15, "range": "0.09 eV, 52% of their mean size", "signs": "agree"}, "in_rev-vdW-DF2": {"move_off_the_site_Å": 0.21, "height_over_the_clean_face's_outermost_atoms_Å": -2.33, "nearest_neighbours_Å": {"Ru": [2.3, 2.3, 2.36, 2.37, 2.45, 2.46, 2.47, 2.47]}, "bader_charge_e": -0.08, "largest_move_of_a_film_atom_Å": 0.39, "it_and_its_neighbours_Å": "B 0.00 0.00 -2.33; Ru 0.47 -1.34 -4.13; Ru -0.48 1.34 -4.13; Ru 0.44 -1.19 -0.33; Ru -0.46 1.20 -0.33; Ru 2.35 -0.67 -2.13; Ru 1.42 2.01 -2.14; Ru -2.36 0.67 -2.12; Ru -1.43 -2.01 -2.14"}}, {"site_under_the_outermost_atoms_Å": 4.2, "the_guest_lies": "in the site", "formation_energy_eV": {"rev-vdW-DF2": 0.92, "RPBE": 1.2, "BEEF-vdW": 1.21, "r²SCAN+rVV10": 1.16, "range": "0.29 eV, 26% of their mean size", "signs": "agree"}, "in_rev-vdW-DF2": {"move_off_the_site_Å": 0.03, "height_over_the_clean_face's_outermost_atoms_Å": -4.18, "nearest_neighbours_Å": {"Ru": [2.36, 2.37, 2.44, 2.44, 2.44, 2.44, 2.49, 2.5]}, "bader_charge_e": -0.13, "largest_move_of_a_film_atom_Å": 0.19, "it_and_its_neighbours_Å": "B 0.00 0.00 -4.18; Ru -0.47 1.33 -2.28; Ru 0.47 -1.33 -2.28; Ru -2.35 0.65 -4.25; Ru -1.41 -1.99 -4.25; Ru 2.35 -0.65 -4.25; Ru 1.42 1.98 -4.25; Ru -0.46 1.32 -6.24; Ru 0.47 -1.33 -6.24"}}], "run_times": ["rev-vdW-DF2 single points on a crystal at several volumes in VASP, 2 runs (1 to 2 atoms): 364 to 379 s each on 16 vCPUs (AMD EPYC).", "RPBE single points on a crystal at several volumes in VASP, 2 runs (1 to 2 atoms): 19 to 29 s each on 16 vCPUs (AMD EPYC).", "BEEF-vdW single points on a crystal at several volumes in VASP, 2 runs (1 to 2 atoms): 347 to 378 s each on 16 vCPUs (AMD EPYC).", "r²SCAN+rVV10 single points on a crystal at several volumes in VASP, 2 runs (1 to 2 atoms): 96 to 100 s each on 16 vCPUs (AMD EPYC).", "a search with the learned potential PET-MAD, 4 runs (72 atoms): 50 to 69 s each on 16 vCPUs (AMD EPYC).", "rev-vdW-DF2 relaxation of a slab in VASP, with the learned potential PET-MAD choosing the steps, 6 runs (72 atoms): 670 to 1,246 s each on 16 vCPUs (AMD EPYC, Intel Xeon).", "rev-vdW-DF2 single point on a slab in VASP, with Bader's charges by critic2, 5 runs (72 atoms): 501 to 1,103 s each on 16 vCPUs (AMD EPYC, Intel Xeon).", "RPBE, BEEF-vdW and r²SCAN+rVV10 single points on a slab in VASP, 4 runs (72 atoms): 2,503 to 4,339 s each on 16 vCPUs (AMD EPYC, Intel Xeon).", "rev-vdW-DF2 test for spin in VASP, 4 runs (72 atoms): 1,621 to 2,847 s each on 16 vCPUs (AMD EPYC, Intel Xeon).", "rev-vdW-DF2 relaxation of a molecule, and its single points in four functionals, in VASP, 2 runs (2 to 4 atoms): 132 to 462 s each on 16 vCPUs (AMD EPYC)."]}